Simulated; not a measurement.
{"formula": "MgPdAuZn", "space_group": "F-43m", "property": "relaxed structure and formation energy", "method": {"name": "r²SCAN", "program": "dft", "known_error": "On alloys and other crystals with few anions or none in our tests, it missed measured formation enthalpies by 0.05 eV per atom and volumes by 1.5% on average. Its competing phases and elements may have used any of our builds. Put on one zero, their energies agreed within 0.13 meV per atom in nine of ten, but about one magnetic run in fifty ended in another state."}, "notes": ["A learned potential took the relaxation's first steps, and DFT finished it. No distortion of lower symmetry was looked for, except any that an order of spins or orbitals brings, so the crystal may be unstable against one.", "The values with spin–orbit coupling rest on a further run, with no atom moved. All the others leave it out.", "The hull is built from a list of measured and predicted phases of these elements, in the same method. Most of those were relaxed by a learned potential and then loosely by DFT, which in a few left the potential's cell as it was.", "In our tests the cohesive energies of 22 transition metals missed by 0.4 eV per atom on average, and a compound carries its elements' errors in proportion.", "The states at the Fermi level are averaged over about 0.1 eV.", "Our list of phases has no other structure of this formula, so none was compared."], "values": {"formation_energy_eV_per_atom": -0.543, "energy_above_hull_meV_per_atom": 60, "cohesive_energy_eV_per_atom": 3.22, "band_gap_eV": 0.0, "states_at_fermi_level_per_eV_per_atom": 0.3, "unenhanced_sommerfeld_coefficient_mJ_per_K2_per_mol_of_atoms": 0.72, "density_g_per_cm3": 10.52, "volume_Å3_per_atom": 15.51, "magnetic_order": "none", "formation_energy_with_spin_orbit_eV_per_atom": -0.548, "band_gap_with_spin_orbit_eV": 0.0, "states_at_fermi_level_with_spin_orbit_per_eV_per_atom": 0.31, "dimensions_of_bonding": 3, "is_polar": false, "nearest_neighbours_Å": {"Mg–Au": 2.72, "Mg–Pd": 2.72, "Pd–Zn": 2.72}, "neighbours": {"Mg": "4 Pd at 2.72 Å, 4 Au at 2.72 Å and 6 Zn at 3.14 Å", "Pd": "4 Zn at 2.72 Å, 4 Mg at 2.72 Å and 6 Au at 3.14 Å", "Au": "4 Mg at 2.72 Å, 4 Zn at 2.72 Å and 6 Pd at 3.14 Å", "Zn": "4 Pd at 2.72 Å, 4 Au at 2.72 Å and 6 Mg at 3.14 Å"}, "lowest_mixture_of_other_formulas": [{"formula": "MgAu", "space_group": "Pm-3m", "share_of_atoms": 0.5, "formation_energy_eV_per_atom": -0.61, "structure_is_from": "the Materials Project"}, {"formula": "PdZn", "space_group": "P4/mmm", "share_of_atoms": 0.5, "formation_energy_eV_per_atom": -0.596, "structure_is_from": "the Materials Project"}], "energy_above_that_mixture_meV_per_atom": 60}, "structure": {"cell": {"a": 6.284}, "sites": [["Mg", "4a", 0, 0, 0], ["Pd", "4c", 0.25, 0.25, 0.25], ["Au", "4d", 0.75, 0.75, 0.75], ["Zn", "4b", 0.5, 0.5, 0.5]], "relaxed_in": "r²SCAN", "before_relaxation": {"source": "a calculated one from the Open Quantum Materials Database", "space_group": "F-43m", "cell": {"a": 6.356}, "sites": [["Mg", "4a", 0, 0, 0], ["Pd", "4c", 0.25, 0.25, 0.25], ["Au", "4d", 0.75, 0.75, 0.75], ["Zn", "4b", 0.5, 0.5, 0.5]]}}, "notes_on_the_results": {"notes": ["The formation energy is relative to hcp Mg, fcc Pd (ferromagnetic in r²SCAN, unlike the real metal; the moments lower that metal by about 10 meV per Pd atom), fcc Au and hcp Zn.", "No lower state came from starting with parallel spins."]}, "run_times": {"relaxation_and_ground_state": ["The learned potential PET-MAD, first guess at the structure, which DFT may not use (4 atoms): 15 s on 4 vCPUs (AMD EPYC).", "r²SCAN single point, 4 runs (4 atoms): from 5 s (8×8×8 k-mesh, light settings) to 7 s (8×8×8 k-mesh, spin-polarised, light settings) on 4 vCPUs (Intel Xeon), summing to 24 s.", "r²SCAN relaxation, 2 runs (4 atoms, 4 steps): 9 s (9×9×9 k-mesh) and 20 s (15×15×15 k-mesh) on 4 vCPUs (Intel Xeon).", "r²SCAN single point with band energies (4 atoms, 9×9×9 k-mesh, bands at 132 k-points): 11 s on 4 vCPUs (Intel Xeon).", "r²SCAN single point with density of states (4 atoms, 13×13×13 k-mesh): 13 s on 4 vCPUs (Intel Xeon).", "r²SCAN+SOC single point with density of states (4 atoms, 13×13×13 k-mesh): 7 s on 16 vCPUs (AMD EPYC).", "Together these used 8.0 vCPU-minutes."]}}